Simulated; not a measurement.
{"series": "Core levels after adsorption of the compounds SiX4 on bare monoclinic HfO₂(001)", "what_changes": "the ligands", "about": "These values are gathered from the members' own records, and the series may have further members that aren't given here. A pair of members is compared in the methods that have both. The methods disagree on it if two put it in opposite orders, each by more than any stated margin, and it's otherwise too close to tell if one is within that margin. Signs are counted likewise. A percentage is null where the mean size is within the margin. Agreement between methods doesn't show that they're right.", "quantities": [{"quantity": "Si 2p3/2 binding energy from the clean face's vacuum level, in eV", "methods_and_checks": ["Plane-wave PAW DFT in VASP 6.6.1, as the difference of total energies with and without a core hole, corrected on a surface for the hole's periodic images. Each functional takes the same structure, which r²SCAN+rVV10 in our DFT code relaxed, mostly from a learned potential's proposal. Each element's binding energies are tied to one measured line, so the functionals' agreement on their size shows little, and it's their changes between members that test them. The runs have a frozen core, and on our test molecules r²SCAN's 2p shifts of Al, Si, P and S were on average 6 to 7% larger than all-electron PySCF's, by up to 0.6 eV, and some metals' were off by as large a share or more. A small shift whose initial- and final-state parts nearly cancel can be off by a larger one. A member with unlike atoms of an element gives the sort that its note names. Unless the quantity names an element, that atom can be of another element from one member to the next, as the one that binds comes first. Outside metals each face has its own zero, its vacuum level, so a change of binding energy between faces includes that of their potentials, and spectra wouldn't show it as it stands. Members can differ in their site and coverage, and their own records have the known errors."], "members": [{"member": "SiH4", "note": "2p3/2 of Si in SiH4, bonded to 4 H, and to O and Hf of the surface; its sort is unchecked against measurements", "r²SCAN": 107.28, "HSE06": 107.39, "PBEsol": 107.14}, {"member": "SiF4", "note": "2p3/2 of Si in SiF4, bonded to 4 F, and to O of the surface; its sort is unchecked against measurements", "r²SCAN": 110.15, "HSE06": 110.23, "PBEsol": 109.8}, {"member": "SiCl4", "note": "2p3/2 of Si in SiCl4, bonded to 4 Cl, and to 2 O of the surface; its sort is unchecked against measurements", "r²SCAN": 108.01, "HSE06": 108.12, "PBEsol": 107.8}, {"member": "SiMe4", "note": "2p3/2 of Si in SiMe4, bonded to 4 C; its sort is unchecked against measurements", "r²SCAN": 105.73, "HSE06": 105.76, "PBEsol": 105.71}, {"member": "Si(OEt)4", "note": "2p3/2 of Si in Si(OEt)4, bonded to 4 O, and to O of the surface; its own record has a doubt; its sort is unchecked against measurements", "r²SCAN": 108.1, "HSE06": 108.16, "PBEsol": 107.86}], "agreement": {"margin": 0.1, "all methods": {"on_each_member's_sign": {"agree": 5, "disagree": 0}, "on_each_pair's_order": {"agree": 9, "disagree": 0, "too_close_to_tell": 1}}, "HSE06 against r²SCAN": {"on_each_member's_sign": {"agree": 5, "disagree": 0}, "on_each_pair's_order": {"agree": 9, "disagree": 0, "too_close_to_tell": 1}, "mean_difference": 0.078, "mean_absolute_difference_as_percent_of_the_mean_size": 0.1, "mean_absolute_difference_in_changes_between_members_as_percent_of_their_mean_size": 2.2}, "PBEsol against r²SCAN": {"on_each_member's_sign": {"agree": 5, "disagree": 0}, "on_each_pair's_order": {"agree": 9, "disagree": 0, "too_close_to_tell": 1}, "mean_difference": -0.192, "mean_absolute_difference_as_percent_of_the_mean_size": 0.2, "mean_absolute_difference_in_changes_between_members_as_percent_of_their_mean_size": 7.9}}}, {"quantity": "shift of the named atom's line from the free molecule's, in eV", "methods_and_checks": ["Plane-wave PAW DFT in VASP 6.6.1, as the difference of total energies with and without a core hole, corrected on a surface for the hole's periodic images. Each functional takes the same structure, which r²SCAN+rVV10 in our DFT code relaxed, mostly from a learned potential's proposal. Each element's binding energies are tied to one measured line, so the functionals' agreement on their size shows little, and it's their changes between members that test them. The runs have a frozen core, and on our test molecules r²SCAN's 2p shifts of Al, Si, P and S were on average 6 to 7% larger than all-electron PySCF's, by up to 0.6 eV, and some metals' were off by as large a share or more. A small shift whose initial- and final-state parts nearly cancel can be off by a larger one. A member with unlike atoms of an element gives the sort that its note names. Unless the quantity names an element, that atom can be of another element from one member to the next, as the one that binds comes first. Outside metals each face has its own zero, its vacuum level, so a change of binding energy between faces includes that of their potentials, and spectra wouldn't show it as it stands. Members can differ in their site and coverage, and their own records have the known errors."], "members": [{"member": "SiH4", "note": "2p3/2 of Si in SiH4, bonded to 4 H, and to O and Hf of the surface; counted from free SiH4's Si bonded to 4 H; its sort is unchecked against measurements", "r²SCAN": 0.18, "HSE06": 0.29, "PBEsol": 0.04}, {"member": "SiF4", "note": "2p3/2 of Si in SiF4, bonded to 4 F, and to O of the surface; counted from free SiF4's Si bonded to 4 F; its sort is unchecked against measurements", "r²SCAN": -1.72, "HSE06": -1.74, "PBEsol": -1.79}, {"member": "SiCl4", "note": "2p3/2 of Si in SiCl4, bonded to 4 Cl, and to 2 O of the surface; counted from free SiCl4's Si bonded to 4 Cl; its sort is unchecked against measurements", "r²SCAN": -2.19, "HSE06": -2.16, "PBEsol": -2.19}, {"member": "SiMe4", "note": "2p3/2 of Si in SiMe4, bonded to 4 C; counted from free SiMe4's Si bonded to 4 C; its sort is unchecked against measurements", "r²SCAN": 0.03, "HSE06": 0.04, "PBEsol": -0.02}, {"member": "Si(OEt)4", "note": "2p3/2 of Si in Si(OEt)4, bonded to 4 O, and to O of the surface; counted from free Si(OEt)4's Si bonded to 4 O; its own record has a doubt; its sort is unchecked against measurements", "r²SCAN": 0.59, "HSE06": 0.61, "PBEsol": 0.51}], "agreement": {"margin": 0.1, "all methods": {"on_each_member's_sign": {"agree": 3, "disagree": 0, "too_close_to_tell": 2}, "on_each_pair's_order": {"agree": 9, "disagree": 0, "too_close_to_tell": 1}}, "HSE06 against r²SCAN": {"on_each_member's_sign": {"agree": 4, "disagree": 0, "too_close_to_tell": 1}, "on_each_pair's_order": {"agree": 10, "disagree": 0}, "mean_difference": 0.03, "mean_absolute_difference_as_percent_of_the_mean_size": 4.0, "mean_absolute_difference_in_changes_between_members_as_percent_of_their_mean_size": 3.8}, "PBEsol against r²SCAN": {"on_each_member's_sign": {"agree": 3, "disagree": 0, "too_close_to_tell": 2}, "on_each_pair's_order": {"agree": 9, "disagree": 0, "too_close_to_tell": 1}, "mean_difference": -0.068, "mean_absolute_difference_as_percent_of_the_mean_size": 7.2, "mean_absolute_difference_in_changes_between_members_as_percent_of_their_mean_size": 4.2}}}, {"quantity": "shift from the substrate's own line, of a surface atom that the species has changed, in eV", "methods_and_checks": ["Plane-wave PAW DFT in VASP 6.6.1, as the difference of total energies with and without a core hole, corrected on a surface for the hole's periodic images. Each functional takes the same structure, which r²SCAN+rVV10 in our DFT code relaxed, mostly from a learned potential's proposal. Each element's binding energies are tied to one measured line, so the functionals' agreement on their size shows little, and it's their changes between members that test them. The runs have a frozen core, and on our test molecules r²SCAN's 2p shifts of Al, Si, P and S were on average 6 to 7% larger than all-electron PySCF's, by up to 0.6 eV, and some metals' were off by as large a share or more. A small shift whose initial- and final-state parts nearly cancel can be off by a larger one. A member with unlike atoms of an element gives the sort that its note names. Unless the quantity names an element, that atom can be of another element from one member to the next, as the one that binds comes first. Outside metals each face has its own zero, its vacuum level, so a change of binding energy between faces includes that of their potentials, and spectra wouldn't show it as it stands. Members can differ in their site and coverage, and their own records have the known errors."], "members": [{"member": "SiH4", "note": "4f7/2 of surface Hf bonded to 4 O and 2 H, and to Si of the species; its sort is unchecked against measurements", "r²SCAN": -0.09, "HSE06": -0.1, "PBEsol": -0.08}, {"member": "SiF4", "note": "4f7/2 of surface Hf bonded to 4 O, and to 2 F of the species; its sort is unchecked against measurements", "r²SCAN": 0.43, "HSE06": 0.45, "PBEsol": 0.44}, {"member": "SiCl4", "note": "4f7/2 of surface Hf bonded to 5 O, and to Cl of the species; its sort is unchecked against measurements", "r²SCAN": 0.13, "HSE06": 0.16, "PBEsol": 0.12}, {"member": "SiMe4", "note": "4f7/2 of surface Hf bonded to 5 O, and to C of the species; its sort is unchecked against measurements", "r²SCAN": 0.12, "HSE06": 0.14, "PBEsol": 0.1}, {"member": "Si(OEt)4", "note": "4f7/2 of surface Hf bonded to 5 O, and to O of the species; its own record has a doubt; its sort is unchecked against measurements", "r²SCAN": 0.02, "HSE06": 0.04, "PBEsol": 0.02}], "agreement": {"margin": 0.1, "all methods": {"on_each_member's_sign": {"agree": 2, "disagree": 0, "too_close_to_tell": 3}, "on_each_pair's_order": {"agree": 6, "disagree": 0, "too_close_to_tell": 4}}, "HSE06 against r²SCAN": {"on_each_member's_sign": {"agree": 3, "disagree": 0, "too_close_to_tell": 2}, "on_each_pair's_order": {"agree": 8, "disagree": 0, "too_close_to_tell": 2}, "mean_difference": 0.016, "mean_absolute_difference_as_percent_of_the_mean_size": 12.7, "mean_absolute_difference_in_changes_between_members_as_percent_of_their_mean_size": 7.0}, "PBEsol against r²SCAN": {"on_each_member's_sign": {"agree": 2, "disagree": 0, "too_close_to_tell": 3}, "on_each_pair's_order": {"agree": 6, "disagree": 0, "too_close_to_tell": 4}, "mean_difference": -0.002, "mean_absolute_difference_as_percent_of_the_mean_size": 6.3, "mean_absolute_difference_in_changes_between_members_as_percent_of_their_mean_size": 7.0}}}, {"quantity": "C 1s binding energy from the clean face's vacuum level, in eV", "methods_and_checks": ["Plane-wave PAW DFT in VASP 6.6.1, as the difference of total energies with and without a core hole, corrected on a surface for the hole's periodic images. Each functional takes the same structure, which r²SCAN+rVV10 in our DFT code relaxed, mostly from a learned potential's proposal. Each element's binding energies are tied to one measured line, so the functionals' agreement on their size shows little, and it's their changes between members that test them. The runs have a frozen core, and on our test molecules r²SCAN's 2p shifts of Al, Si, P and S were on average 6 to 7% larger than all-electron PySCF's, by up to 0.6 eV, and some metals' were off by as large a share or more. A small shift whose initial- and final-state parts nearly cancel can be off by a larger one. A member with unlike atoms of an element gives the sort that its note names. Unless the quantity names an element, that atom can be of another element from one member to the next, as the one that binds comes first. Outside metals each face has its own zero, its vacuum level, so a change of binding energy between faces includes that of their potentials, and spectra wouldn't show it as it stands. Members can differ in their site and coverage, and their own records have the known errors."], "members": [{"member": "SiMe4", "note": "1s of C in SiMe4, bonded to 3 H and Si, and to Hf of the surface; its sort is unchecked against measurements", "r²SCAN": 289.59, "HSE06": 289.63, "PBEsol": 289.59}, {"member": "Si(OEt)4", "note": "1s of C in Si(OEt)4, bonded to 2 H, O and C; its own record has a doubt; its sort is unchecked against measurements", "r²SCAN": 291.96, "HSE06": 292.01, "PBEsol": 291.9}], "agreement": {"margin": 0.1, "all methods": {"on_each_member's_sign": {"agree": 2, "disagree": 0}, "on_each_pair's_order": {"agree": 1, "disagree": 0}}, "HSE06 against r²SCAN": {"on_each_member's_sign": {"agree": 2, "disagree": 0}, "on_each_pair's_order": {"agree": 1, "disagree": 0}, "mean_difference": 0.045, "mean_absolute_difference_as_percent_of_the_mean_size": 0.0, "mean_absolute_difference_in_changes_between_members_as_percent_of_their_mean_size": 0.4}, "PBEsol against r²SCAN": {"on_each_member's_sign": {"agree": 2, "disagree": 0}, "on_each_pair's_order": {"agree": 1, "disagree": 0}, "mean_difference": -0.03, "mean_absolute_difference_as_percent_of_the_mean_size": 0.0, "mean_absolute_difference_in_changes_between_members_as_percent_of_their_mean_size": 2.5}}}]}